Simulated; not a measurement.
{"formula": "Ba2NpTiS6", "space_group": "Fm-3m", "property": "effective masses", "method": {"name": "r²SCAN+rVV10 without spin–orbit coupling or phonons, as the bare bands' conductivity masses, averaged over each edge's carriers at 300 K", "program": "The DFT code and BoltzTraP2 26.3.1", "known_error": "We have no test on magnets or on f bands, whose masses depend strongly on the functional."}, "notes": ["The distance to the next band is the least at one k-point, among the states within 0.1 eV of the edge.", "The masses are averaged over magnetic domains.", "A density-of-states mass is that of one band with both spins which would hold as many carriers.", "The moments are held in their order, which a real crystal may have lost at 300 K. Another order, even of nearly the same energy, can halve or double a heavy mass.", "In reality an actinide's 5f bands are much changed by spin–orbit coupling and by correlation, which are left out, so the figures for any edge that is made of them are only a rough guide.", "The remaining notes are on the crystal's structure and ground state.", "A partly filled 5f shell has several states in r²SCAN, and a calculation can end in one that is up to 0.1 eV per atom above the lowest, with another gap and another ranking of the magnetic orders.", "The ground state's moments on neptunium are the spins alone, without the orbital moments that spin–orbit coupling brings. The real moments on neptunium, and their order, may be quite different, or they may vanish.", "r²SCAN puts the filled 5f levels of neptunium too high and the empty ones too low, so the real gap may be much wider than r²SCAN's.", "The ground state's two gaps alone don't show whether spin–orbit coupling has inverted the bands.", "With spin–orbit coupling a gap in r²SCAN+rVV10 is usually too narrow, unless the bands are inverted, so it needn't be nearer the real one than the gap without.", "r²SCAN+rVV10 can choose the wrong magnetic order, or give one to a crystal that really has none."], "caution": "Some of these results are doubtful; see the notes after them.", "values": {"electron_mass_mₑ": 0.94, "electron_density_of_states_mass_mₑ": 1.5, "effective_density_of_conduction_states_at_300_K_per_cm3": 4.7e+19, "conduction_bottom_at": "Γ", "distance_to_the_next_conduction_band_of_its_spin_eV": 0.0, "distance_to_the_conduction_bottom_of_the_other_spin_eV": 0.2, "hole_mass_mₑ": 0.91, "hole_density_of_states_mass_mₑ": 0.52, "effective_density_of_valence_states_at_300_K_per_cm3": 9.3e+18, "valence_top_at": "Γ", "distance_to_the_next_valence_band_of_its_spin_eV": 0.06, "distance_to_the_valence_top_of_the_other_spin_eV": 0.33}, "structure": {"cell": {"a": 10.007}, "sites": [["Ba", "8c", 0.25, 0.25, 0.25], ["Np", "4a", 0, 0, 0], ["Ti", "4b", 0.5, 0.5, 0.5], ["S", "24e", 0.2603, 0, 0]], "relaxed_in": "r²SCAN+rVV10", "starting_structure": "a calculated one from the Alexandria database"}, "ground_state": {"method": "r²SCAN+rVV10", "program": "dft", "energy_above_hull_meV_per_atom": 68, "magnetic_order": "ferromagnetic"}, "notes_on_the_results": {"notes": ["Spin–orbit coupling, which is left out, takes much of r²SCAN+rVV10's gap, so the real masses may be far from these, and even several times lighter.", "The gap of these bands, 0.34 eV, is well under HSE06's, 1.12, so their edges may be other states than the real ones, or have other shapes.", "The remaining notes are on the crystal's structure and ground state.", "A distortion to a lower symmetry shifts atoms by up to 0.01 Å, which is averaged out in the structure that is given."]}, "run_times": {"this_property": ["r²SCAN+rVV10 single point with band energies, 6 runs (10 atoms, 196 k-points, spin-polarised): from 39 s (bands at 32 k-points) to 70 s (bands at 320 k-points) on 16 vCPUs (Intel Xeon), summing to 5.7 min.", "BoltzTraP2, band interpolation and Boltzmann transport (10 atoms, 15 bands, 590 irreducible k-points): 20 s on 4 vCPUs (Intel Xeon).", "Together these used 93 vCPU-minutes."]}}